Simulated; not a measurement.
{"formula": "SrCaN", "space_group": "R3m", "property": "plasma frequency and Fermi velocity", "method": {"name": "r²SCAN+rVV10", "program": "The DFT code and BoltzTraP2 26.3.1", "known_error": "In our tests on 28 metals, its plasma frequencies missed the measured ones by 13% in the median and were mostly too high, most of all in the magnets Fe and FeSn, at 1.7 and 2.6 times the measured."}, "notes": ["BoltzTraP2 interpolated the bands from 728 irreducible k-points. The sums over the Fermi surface are at 300 K, without spin–orbit coupling. The plasma frequency is Drude's, unscreened. All electrons are taken to have one mean free path λ, which isn't calculated. Correlations that make electrons heavier are left out."], "values": {"plasma_frequency_eV": 2.72, "rms_fermi_velocity_1e5_m_per_s": 5.2, "resistivity_times_mean_free_path_1e-16_ohm_m2": 34.5, "lowest_plasma_frequency_eV": 0.94, "highest_plasma_frequency_eV": 3.27, "resistivity_times_mean_free_path_along_best_axis_1e-16_ohm_m2": 23.9, "resistivity_times_mean_free_path_along_worst_axis_1e-16_ohm_m2": 292}, "structure": {"cell": {"a": 3.695, "c": 20.044}, "sites": [["Sr", "3a", 0, 0, 0], ["Ca", "3a", 0, 0, 0.4637], ["N", "3a", 0, 0, 0.737]], "relaxed_in": "r²SCAN+rVV10", "starting_structure": "a calculated one, made by putting other elements into a structure from the Materials Project or the Crystallography Open Database and relaxing it with the learned potential PET-OMat"}, "ground_state": {"method": "r²SCAN+rVV10", "program": "dft", "energy_above_hull_meV_per_atom": 19, "magnetic_order": "none"}, "notes_on_the_results": {"notes": ["The plasma frequency is 3.27 eV in the ab plane and 0.94 along c, with a root mean square of 2.72. On their own k-mesh, these sums have 0.28 states per eV and atom at the Fermi level.", "The resistivity times λ is 23.9 × 10⁻¹⁶ Ω m² in the ab plane and 292 along c, with a harmonic mean of 34.5.", "The remaining notes are on the crystal's structure and ground state.", "Another structure of this formula, one from Alexandria in space group C2/m, lies 14 meV per atom below the crystal."]}, "run_times": {"this_property": ["r²SCAN+rVV10 single point with band energies, 4 runs (3 atoms, 578 k-points): from 9 s to 30 s (both of those: bands at 320 k-points) on 4 vCPUs, summing to 72 s.", "r²SCAN+rVV10 single point with band energies (3 atoms, 578 k-points, bands at 728 k-points): 7 s on 16 vCPUs (Intel Xeon).", "BoltzTraP2, band interpolation and Boltzmann transport, 3 runs (3 atoms, 1 band): from 2 s (132 irreducible k-points) to 4 s (728 irreducible k-points) on 4 vCPUs (AMD EPYC), summing to 8 s.", "Together these used 7.2 vCPU-minutes."]}}